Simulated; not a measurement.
{"formula": "Ag4Zn3Ga", "space_group": "P4/mmm", "property": "orbital make-up of the electronic states", "method": {"name": "r²SCAN, with Löwdin's projections of the states", "program": "our DFT code", "known_error": "In our tests on 61 crystals, our DFT code and VASP agreed within 0.05 eV on a centre and 1 point on a share nine times in ten, but another choice of orbitals often changes a share by 10 to 60% of itself, and typically moves a centre by 0.1 eV, or by 0.3 for an early metal's d and 0.7 for a metal's p."}, "notes": ["Our DFT code projects the states on free atoms' orbitals, made orthogonal by Löwdin's method, and our own script averages over energy, so counts and shares are approximate.", "A shell's centre is the mean energy of the middle 80% of its filled states, over all its element's atoms, and its marks are the means around their 10% and 90% points. Its count includes its share of the bonds, so a formally empty shell has one too.", "In our tests against measurement (in arXiv:1505.05245 and arXiv:2007.11150), r²SCAN put the d states of Zn and Cd 1.6 to 3.2 eV too high.", "Energies are from the Fermi level, and states are counted down to −12 eV, or −17 for Zn 3d, Ga 4s and Ga 4p. A shell may have gaps between its marks, so its centre is a mean and needn't be a level. Weight in a distant band can pull a mark far out, and the centre too.", "Densities of states are of both spins, and are converged to about 5%, except beside narrow peaks and in dips. Those at the Fermi level are averaged over about 0.1 eV, so beside a steep edge they take in its tail."], "caution": "Some of these results are doubtful; see the notes after them.", "structure": {"cell": {"a": 3.074, "c": 13.43}, "sites": [["Ag", "2g", 0, 0, 0.1222], ["Ag", "2g", 0, 0, 0.3662], ["Zn", "1c", 0.5, 0.5, 0], ["Zn", "2h", 0.5, 0.5, 0.2427], ["Ga", "1d", 0.5, 0.5, 0.5]], "relaxed_in": "r²SCAN", "starting_structure": "a calculated one from the Alexandria database"}, "values": {"filled_shells": {"Ag 4d": {"electrons_per_atom": 9.8, "centre_eV": -5.49, "lower_mark_eV": -6.9, "upper_mark_eV": -4.5}, "Zn 3d": {"electrons_per_atom": 10.0, "centre_eV": -7.93, "lower_mark_eV": -8.2, "upper_mark_eV": -7.0}, "Ga 4s": {"electrons_per_atom": 1.4, "centre_eV": -6.2, "lower_mark_eV": -9.6, "upper_mark_eV": -1.0}, "Ga 4p": {"electrons_per_atom": 2.5, "centre_eV": -3.77, "lower_mark_eV": -8.0, "upper_mark_eV": -0.7}}, "states_at_the_fermi_level_per_eV_per_atom": 0.22, "mean_states_per_eV_per_atom_in_ranges_from_the_fermi_level": {"−1.5 to 0 eV": 0.27, "−0.3 to 0 eV": 0.23, "0 to 0.3 eV": 0.22, "0 to 1.5 eV": 0.24}, "shares_at_the_fermi_level_percent": {"Ga 4p": 18, "Ag 4d": 8, "Ga 4s": 6, "Zn 3d": 1, "the rest": 67}, "states_at_the_fermi_level_per_eV_per_atom_of_its_element": {"Ag 4d": 0.035, "Zn 3d": 0.004, "Ga 4s": 0.11, "Ga 4p": 0.32}}, "ground_state": {"method": "r²SCAN", "program": "our DFT code", "energy_above_hull_meV_per_atom": 44, "magnetic_order": "none"}, "notes_on_the_results": {"notes": ["Within 1.5 eV of the Fermi level the density of states, per eV and atom and averaged over about 0.1 eV, is highest (0.29) at −1.25 eV. Within 1.5 eV of the Fermi level it is lowest (0.20) at +0.35 eV.", "The rest of the states lies in shells that aren't named, such as most elements' outer s, or in no orbital, as between the atoms. At the Fermi level it is so large that the named shells are a poor description. Most metals' empty p shells aren't projected on, so their neighbours' counts and shares take in part of that weight."]}, "run_times": {"this_property": ["Our DFT code, r²SCAN single point with density of states (8 atoms, 432 k-points, 2,205-point k-mesh for the density of states): 12 s on 16 vCPUs (AMD EPYC)."]}}